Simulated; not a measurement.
{"formula": "YTiAs2", "space_group": "R-3m", "property": "electric field gradients and quadrupole couplings", "method": {"name": "r²SCAN", "program": "dft", "known_error": "In our tests on 74 crystals, none a known magnet or with a U, 83 quadrupole couplings lay typically 10% from the measured ones, but small ones can be far off, and in four salts with nearly degenerate d orbitals Fe's Mössbauer splittings were mostly 1.6 to 3 times too large."}, "notes": ["The gradients are for atoms at rest. Vzz is the tensor's principal value of largest size. A coupling is the size of eQVzz/h, for the isotope's tabulated quadrupole moment Q (Stone, IAEA, INDC(NDS)-0833, 2021).", "The gradients are those of the magnetic state, whose order, uneven filling of the orbitals or slight distortion can give a site a gradient or an asymmetry that the structure's symmetry forbids. Where it makes a site's atoms differ, the largest is given. An NQR line leaves out the hyperfine field of that order, which would split it."], "caution": "Some of these results are doubtful; see the notes after them.", "values": {"sites": {"Y": {"Vzz_1e21_V_per_m2": 0.95, "asymmetry": 0.0}, "Ti": {"Vzz_1e21_V_per_m2": -1.13, "asymmetry": 0.0, "isotope": "49Ti", "quadrupole_coupling_size_MHz": 6.73, "highest_NQR_line_MHz": 1.44}, "As": {"Vzz_1e21_V_per_m2": -0.54, "asymmetry": 0.0, "Vzz_axis": "along c", "isotope": "75As", "quadrupole_coupling_size_MHz": 4.03, "highest_NQR_line_MHz": 2.01}}}, "structure": {"cell": {"a": 3.879, "c": 19.056}, "sites": [["Y", "3a", 0, 0, 0], ["Ti", "3b", 0, 0, 0.5], ["As", "6c", 0, 0, 0.2405]], "relaxed_in": "r²SCAN", "starting_structure": "a calculated one from the Alexandria database"}, "ground_state": {"method": "r²SCAN", "program": "dft", "energy_above_hull_meV_per_atom": 94, "magnetic_order": "antiferromagnetic", "kind_of_order_is_decided_in_this_method": false}, "notes_on_the_results": {"notes": ["By Löwdin's projections, As's p orbital along the axis of Vzz holds 1.34 electrons, and the two across it 1.34 each on average. These counts move charge from anions to cations, so they compare only between sites with like neighbours, and to about 0.03 electron. In our tests an imbalance of under 0.2 electron followed the gradient poorly.", "At Y and Ti, a coarser mesh of k-points may change the gradient by up to a quarter, or by 0.04 × 10²¹ V/m² where it is small.", "The remaining notes are on the crystal's structure and ground state.", "The magnetic order is undecided, since the lowest states are too close to rank with confidence. DFT often gives a metal weak moments that the real one lacks, so this one's may not be real."]}, "run_times": {"this_property": ["r²SCAN single point with electric field gradients, 2 runs (8 atoms, spin-polarised): 24 s (1,024 k-points) and 27 s (2,646 k-points) on 16 vCPUs.", "r²SCAN single point (8 atoms, 1,568 k-points, spin-polarised): 68 s on 16 vCPUs (Intel Xeon).", "Together these used 32 vCPU-minutes."]}}